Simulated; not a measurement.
{"material": "amorphous Fe₆₈B₂₁Co₁₁", "nominal_atomic_percent": {"B": 21.0, "Co": 11.0, "Fe": 68.0}, "how_its_cells_were_made": "The learned potential PET-OMat-S 1.0 cooled 4 melts of about 100 atoms (starting temperature 2600 to 2900 K) at 71 to 79 K/ps, with its pressure corrected to DFT's, to 45% of their starting temperature, and then to 300 K in a few ps. VASP, in r²SCAN at one k-point, with collinear spin from a ferromagnetic start, then relaxed each glass's atoms and volume at 0 K. So fast a quench leaves more disorder than a real glass has, and the composition may really crystallise or unmix.", "cell": "Number 1 of 3. One cell's values scatter about the glass's.", "atoms_in_the_cell": {"B": 21, "Co": 11, "Fe": 68}, "structure": {"method": "A learned potential's quench, relaxed in r²SCAN by VASP.", "cubic_cell_side_angstrom": 10.139, "positions_angstrom": {"B": [[2.13, 8.82, 10.12], [5.76, 0.99, 4.16], [1.85, 0.68, 2.53], [6.86, 5.92, 9.52], [7.95, 3.34, 5.46], [8.16, 6.49, 3.97], [4.37, 4.63, 0.45], [2.83, 0.86, 7.27], [3.46, 6.18, 0.24], [9.32, 9.93, 9.6], [0.64, 8.14, 3.88], [4.37, 1.54, 0.93], [8.39, 0.63, 8.18], [5.32, 7.09, 2.7], [0.04, 6.41, 9.53], [6.7, 8.1, 6.79], [3.38, 3.43, 3.24], [4.44, 3.83, 7.38], [4.23, 9.94, 7.73], [6.02, 2.01, 0.4], [3.58, 6.9, 7.54]], "Co": [[5.55, 8.66, 1.07], [0.28, 3.48, 0.66], [2.72, 4.75, 4.65], [4.24, 0.41, 5.6], [1.27, 8.74, 2.03], [0.22, 8.3, 10.0], [4.6, 5.49, 8.72], [3.43, 7.6, 1.72], [4.83, 1.8, 7.45], [6.3, 4.1, 0.11], [3.93, 7.03, 4.16]], "Fe": [[5.17, 0.32, 9.61], [8.82, 8.51, 4.18], [10.08, 1.9, 2.35], [9.53, 6.97, 2.37], [7.0, 5.03, 5.0], [0.85, 3.91, 5.9], [5.08, 5.01, 3.65], [7.1, 5.47, 2.35], [8.51, 6.44, 8.5], [7.86, 2.71, 1.37], [9.13, 2.44, 7.14], [5.47, 6.34, 0.81], [9.26, 1.91, 9.61], [9.03, 9.71, 1.62], [1.86, 6.69, 3.28], [6.09, 0.7, 2.02], [8.05, 4.15, 8.8], [4.79, 2.91, 4.95], [0.45, 0.19, 8.07], [7.17, 8.22, 2.6], [1.51, 2.45, 8.45], [1.13, 4.2, 2.84], [0.06, 6.21, 4.78], [3.97, 1.36, 3.14], [3.96, 8.3, 9.31], [9.49, 2.28, 4.7], [4.62, 8.23, 6.38], [6.5, 6.1, 7.28], [7.97, 7.59, 0.44], [8.88, 5.24, 0.68], [7.36, 10.14, 10.07], [6.25, 7.94, 8.9], [7.96, 0.66, 3.57], [0.39, 6.77, 7.32], [6.66, 9.44, 5.14], [2.29, 6.97, 5.83], [1.25, 6.07, 1.0], [2.92, 2.78, 6.4], [5.09, 3.26, 1.93], [2.59, 9.33, 4.11], [2.41, 4.33, 9.97], [2.51, 2.44, 1.4], [8.83, 0.12, 6.07], [6.27, 7.17, 4.73], [6.39, 9.98, 7.53], [4.53, 5.46, 6.06], [0.31, 4.59, 8.54], [2.54, 4.9, 7.47], [2.38, 8.89, 7.45], [3.35, 5.18, 2.13], [6.91, 2.04, 8.7], [2.92, 0.63, 9.3], [0.3, 0.11, 3.9], [3.38, 9.91, 1.39], [4.93, 9.11, 3.49], [6.84, 2.88, 3.62], [6.88, 1.6, 5.85], [6.48, 3.68, 6.97], [2.09, 6.8, 9.0], [8.85, 4.88, 6.54], [4.29, 2.92, 9.41], [0.48, 8.71, 5.9], [1.17, 1.08, 6.07], [8.56, 8.72, 8.0], [8.37, 7.26, 6.05], [1.91, 2.15, 4.08], [0.95, 0.59, 0.51], [8.92, 4.4, 3.6]]}}, "density": {"method": "The volume that VASP's r²SCAN gave after the learned potential's quench.", "known_error": "Against 31 measured amorphous metals it was 3% high on average, and its root-mean-square error in a change was 9%.", "g_per_cm3": 7.44}}